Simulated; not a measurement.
{"formula": "Ba3Hf2VO9", "space_group": "C2/m", "property": "Bader charges", "method": {"name": "r²SCAN+U (U = 1 eV on V), with Bader's analysis of the density", "program": "our DFT code", "known_error": "In our tests on over 100 crystals, our DFT code's and VASP's mean charges of an element differed by 0.01 e in the median, and by about 0.3 e at most, in perchlorates, where our DFT code's match a calculation with all the electrons."}, "notes": ["Sites are numbered by element in the order of the structure's list, and are given only where an element's atoms differ by 0.05 e or more.", "A Bader charge is not an oxidation state: in a salt it's usually smaller, and in an alloy it also counts how the atoms share the space.", "Our own script averages the atoms' charges, and gives any maximum of the density on a bond between two like atoms of a non-metal or metalloid to those atoms.", "The values leave out spin–orbit coupling.", "The remaining notes are on the crystal's structure and ground state.", "r²SCAN+U can choose the wrong magnetic order, or give one to a crystal that really has none.", "A U can give moments to a compound with one d electron that really has none, as it does the metal SrVO₃, and VO₂, whose ions really pair.", "With a U, an order of the d orbitals can distort a crystal far more than it really does."], "caution": "The crystal's structure or ground state is in some doubt; see the notes after the results.", "values": {"mean_charges_e": {"Ba": 1.57, "Hf": 2.66, "V": 2.23, "O": -1.36}, "charges_of_unlike_sites_e": {"O1": -1.4, "O2": -1.41, "O3": -1.31, "O4": -1.36}, "mean_basin_volumes_Å3": {"Ba": 21.3, "Hf": 9.8, "V": 7.0, "O": 12.9}}, "structure": {"cell": {"a": 9.992, "b": 5.828, "c": 7.106, "beta": 90.89}, "sites": [["Ba", "2a", 0, 0, 0], ["Ba", "4i", 0.3341, 0, 0.3368], ["Hf", "4i", 0.334, 0, 0.8273], ["V", "2c", 0, 0, 0.5], ["O", "2b", 0, 0.5, 0], ["O", "4e", 0.25, 0.25, 0], ["O", "4i", 0.1534, 0, 0.6578], ["O", "8j", 0.0846, 0.2452, 0.3398]], "relaxed_in": "r²SCAN+U (U = 1 eV on V)", "starting_structure": "a calculated one from the Alexandria database"}, "ground_state": {"method": "r²SCAN+U", "program": "our DFT code", "energy_above_hull_meV_per_atom": 33, "magnetic_order": "antiferromagnetic"}, "notes_on_the_results": {"notes": ["The remaining notes are on the crystal's structure and ground state.", "The crystal's relaxation began in space group P-3m1 with 15 atoms in the primitive cell, and didn't keep that symmetry.", "The lowest calculated mixture of competing phases rests on the fitted energy of V, with which that metal's compounds are usually off by 0.1 eV for each of its atoms, and seldom by over 0.3. Alloys and other metal-rich compounds of V are left out in r²SCAN+U, and one of them might lower the mixture."]}, "run_times": {"this_property": ["Our DFT code, r²SCAN+U single point with Bader charges (30 atoms, 120 k-points, spin-polarised): 2.8 min on 16 vCPUs (AMD EPYC)."]}}